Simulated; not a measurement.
{"formula": "Rb4La3UTe8", "space_group": "R-3m", "property": "magnetic ground state among collinear orders", "method": {"name": "r²SCAN+rVV10", "program": "dft", "known_error": "On compounds of Ce, Yb and the actinides in our tests, it told rightly whether a magnet has a net moment or is an antiferromagnet in 29 of 41, and gave moments to 30 of 43 that have no magnetic order. Its competing phases and elements may have used any of our builds. Put on one zero, their energies agreed within 0.13 meV per atom in nine of ten, but about one magnetic run in fifty ended in another state."}, "notes": ["The moments are spins alone, and a site's is that within a sphere whose radius is about 0.4 of its atom's shortest bond.", "The values with spin–orbit coupling rest on a further run, with no atom moved and the spins started along c. All the others leave it out. A small change in an actinide's spin doesn't show that the coupling matters little.", "A partly filled 5f shell has several states in r²SCAN, and a calculation can end in one that is up to 0.1 eV per atom above the lowest, with another gap and another ranking of the magnetic orders.", "The moments on uranium are the spins alone, without the orbital moment, which opposes the spin and is usually as large or larger. The real moments on uranium, and their order, may be quite different, or they may vanish.", "With moments on an open 5f shell, the gap in r²SCAN+rVV10 was typically one to two thirds of HSE06's in our tests, both without spin–orbit coupling, which may narrow them.", "With spin–orbit coupling a gap in r²SCAN+rVV10 is usually too narrow, so it needn't be nearer the real one than the gap without."], "caution": "Some of these results are doubtful; see the notes after them.", "values": {"magnetic_order": "ferromagnetic", "kind_of_order_is_decided_in_this_method": false, "net_moment_μB_per_formula_unit": 3.0, "magnetisation_T": 0.054, "site_moments_μB": {"U": 2.83}, "with_spin_orbit": {"sizes_of_spin_moments_μB": {"U": 2.66}, "net_spin_moment_μB_per_formula_unit": 2.89}, "without_it_on_the_same_k_points": {"sizes_of_spin_moments_μB": {"U": 2.83}, "net_spin_moment_μB_per_formula_unit": 3.0}, "list_of_orders": [{"order": "spins opposed in none of the U–U pairs at 9.37 Å and all at 10.01 Å", "energy_meV_per_magnetic_atom": -0.1}, {"order": "parallel spins", "energy_meV_per_magnetic_atom": 0}, {"order": "spins opposed in 1/3 of the U–U pairs at 9.37 Å and 5/6 at 10.01 Å", "energy_meV_per_magnetic_atom": 0.2}, {"order": "spins opposed in 2/3 of the U–U pairs at 9.37 Å and 2/3 at 10.01 Å", "energy_meV_per_magnetic_atom": 0.4}]}, "structure": {"cell": {"a": 9.384, "c": 25.26}, "sites": [["Rb", "3a", 0, 0, 0], ["Rb", "9e", 0.5, 0, 0], ["La", "9d", 0.5, 0, 0.5], ["U", "3b", 0, 0, 0.5], ["Te", "6c", 0, 0, 0.2369], ["Te", "18h", 0.1649, 0.8351, 0.5697]], "relaxed_in": "r²SCAN+rVV10", "starting_structure": "a calculated one from the Alexandria database"}, "ground_state": {"method": "r²SCAN+rVV10", "program": "dft", "energy_above_hull_meV_per_atom": 0}, "notes_on_the_results": {"notes": ["By their coarse meshes of k-points, the list's energies can be several meV off.", "The magnetic order is undecided, since the lowest states are too close to rank with confidence. One of them has opposed spins and no net moment, and the values are for another.", "This is the lowest state found from six collinear starts. The list's distances and energies, per U, are from rougher runs with fewer k-points, on the structure relaxed from parallel spins. With the two compared states relaxed and with the full k-points, the best other state lies 0.1 meV per U higher. The gap depends on the order: in r²SCAN+rVV10 and on the same k-points, another state, with opposed spins and no net moment, has a gap that is 0.05 eV wider. The list leaves out further states, from +22 up."]}}